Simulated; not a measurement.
{"formula": "CdAl4Sb4S", "space_group": "R3m", "property": "Pockels effect", "method": {"name": "r²SCAN perturbation theory for χ⁽²⁾, the Raman tensors and the Born charges, and r²SCAN+rVV10 finite displacements for the vibrations at Γ, in a clamped cell at 0 K and at low optical frequency", "program": "The DFT code, with our own scripts for combining those by Veithen, Gonze and Ghosez's formula", "known_error": "In our tests on three crystals whose gaps in r²SCAN are under 1.5 eV, CdSe's r was 0.9 times the measured one, GaAs's 1.4 times, and CuCl's had the wrong sign."}, "notes": ["r is in Voigt's notation, with x along a and z along c. Symmetry gives the entries that aren't listed, and all change sign in the inverted crystal.", "Each largest value is over all polarisations of the light and directions of the field. The field's sense, which isn't given, is the one that makes r positive, and its parts' signs follow that.", "A field E changes the refractive index n by −n³rE/2.", "The values leave out spin–orbit coupling.", "The remaining notes are on the crystal's structure and ground state.", "Without spin–orbit coupling, a narrow gap in r²SCAN+rVV10 of a compound of Sb, Te, Hg or Tl can be too wide as well as too narrow.", "With spin–orbit coupling a gap in r²SCAN+rVV10 is usually too narrow, so it needn't be nearer the real one than the gap without."], "values": {"largest_r_pm_per_V": 2.63, "largest_n3r_pm_per_V": 73.5, "largest_n3r_over_the_permittivity_along_the_field_pm_per_V": 6.49, "of_the_largest_r": {"light_polarised": "at θ = 67° from z and φ = −30° from x", "field": "at θ = 67° from z and φ = −30° from x", "electrons_part_pm_per_V": 2.75, "ions_part_pm_per_V": -0.12, "clamped_permittivity_along_the_field": 11.3, "vibrations_that_give_most": [{"frequency_cm-1": 323, "part_pm_per_V": -0.56, "kinetic_energy": "82% on Al and 17% on Sb"}, {"frequency_cm-1": 196, "part_pm_per_V": 0.27, "kinetic_energy": "85% on S and 14% on Cd"}]}, "r_pm_per_V": {"r33": 1.7, "r22": -1.62, "r13": -1.48, "r51": -1.48}, "electrons_parts_pm_per_V": {"r33": 3.1, "r22": -1.91, "r13": -1.44, "r51": -1.45}, "ions_parts_pm_per_V": {"r33": -1.4, "r22": 0.29, "r13": -0.03, "r51": -0.02}, "refractive_indices_for_light_polarised": {"across c": 3.034, "along c": 3.025}}, "structure": {"cell": {"a": 4.325, "c": 52.529}, "sites": [["Cd", "3a", 0, 0, 0], ["Al", "3a", 0, 0, 0.1961], ["Al", "3a", 0, 0, 0.3936], ["Al", "3a", 0, 0, 0.5973], ["Al", "3a", 0, 0, 0.7948], ["Sb", "3a", 0, 0, 0.1452], ["Sb", "3a", 0, 0, 0.5465], ["Sb", "3a", 0, 0, 0.744], ["Sb", "3a", 0, 0, 0.9475], ["S", "3a", 0, 0, 0.3504]], "relaxed_in": "r²SCAN+rVV10", "starting_structure": "a calculated one, made by putting other elements into a structure from the Materials Project or the Crystallography Open Database and relaxing it with the learned potential PET-OMat"}, "ground_state": {"method": "r²SCAN+rVV10", "program": "dft", "energy_above_hull_meV_per_atom": 16, "magnetic_order": "none"}, "notes_on_the_results": {"notes": ["The electrons' response keeps r²SCAN's own gap, which is about 1.0 eV on its k-mesh, though a mesh can miss the band edges. The cell is clamped, as above its acoustic resonances, so the part that a piezoelectric strain adds is left out.", "The product n³r is largest for about the same light and field as r.", "The ratio of n³r to the clamped permittivity along the field is largest for about the same light and field as r."]}, "run_times": {"this_property": ["r²SCAN DFPT Raman tensors and χ⁽²⁾ with their ground state (10 atoms, 49 k-points, 392-point k-mesh for the density and further k-points of its own for the field's response): 13 min on 16 vCPUs (AMD EPYC).", "r²SCAN+rVV10 finite-difference Γ-point phonons with their ground state (10 atoms, 100 k-points): 72 s on 16 vCPUs (AMD EPYC).", "r²SCAN DFPT permittivity and Born charges with their ground state (10 atoms, 100 k-points, 200-point k-mesh for the density and further k-points of its own for the field's response): 58 s on 16 vCPUs (AMD EPYC).", "Together these used 4.2 vCPU-hours."]}}